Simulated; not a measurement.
{"formula": "Ca6MoO8", "space_group": "I4/mmm", "property": "infrared spectrum", "method": {"name": "r²SCAN+U (U = 2.7 eV on Mo), from the harmonic vibrations at Γ and the Born charges, with those charges from Berry phases, and with the electronic permittivity in HSE06", "program": "dft", "known_error": "In our tests of r²SCAN on 200 measured infrared and Raman lines of 41 crystals, half of the frequencies were within 1.6% and nine in ten within 7%, soft ones worst, but no intensity was compared with a measurement; none of those tests was on a magnet."}, "notes": ["In our tests HSE06's electronic permittivity was 5% below the measured one in MnO, and 7 to 25% below PBEsol+U's in four oxides.", "Only a few kinds of bond are examined in naming a mode's motion, so it may also stretch others.", "The lines are at their harmonic, transverse frequencies. Stability away from Γ wasn't calculated. Intensities are areas, averaged over directions and for a mole of the formula as it's written. A relative one has the largest as 100, and is null where symmetry forbids the line. Brackets give the direction of the field that is absorbed. Only the main shares of the kinetic energy are given.", "The remaining notes are on the crystal's structure and ground state.", "The gap in r²SCAN+U may be too narrow, but a U on Mo or W can also open a gap in a crystal that is really a metal.", "r²SCAN+U can choose the wrong magnetic order, or give one to a crystal that really has none.", "With a U, an order of the d orbitals can distort a crystal far more than it really does."], "values": {"infrared_active_lines": 15, "strongest_line_cm-1": 299, "its_intensity_km_per_mol": 2344, "total_intensity_km_per_mol": 10614, "highest_polar_longitudinal_frequency_cm-1": 619, "lines": [{"frequency_cm-1": 128, "symmetry": "Eu (⊥ c)", "relative_intensity": 0, "raman_active": false, "kinetic_energy": "Ca 96%"}, {"frequency_cm-1": 136, "symmetry": "B1u", "relative_intensity": null, "raman_active": false, "kinetic_energy": "Ca 98%"}, {"frequency_cm-1": 174, "symmetry": "Eu (⊥ c)", "relative_intensity": 0, "raman_active": false, "kinetic_energy": "Mo 48%, Ca 44%"}, {"frequency_cm-1": 181, "symmetry": "A2u (∥ c)", "relative_intensity": 8, "raman_active": false, "kinetic_energy": "Mo 45%, Ca 40%"}, {"frequency_cm-1": 196, "symmetry": "B1u", "relative_intensity": null, "raman_active": false, "kinetic_energy": "Ca 93%"}, {"frequency_cm-1": 199, "symmetry": "B2u", "relative_intensity": null, "raman_active": false, "kinetic_energy": "Ca 100%"}, {"frequency_cm-1": 201, "symmetry": "Eu (⊥ c)", "relative_intensity": 2, "raman_active": false, "kinetic_energy": "Ca 89%"}, {"frequency_cm-1": 209, "symmetry": "A1u", "relative_intensity": null, "raman_active": false, "kinetic_energy": "Ca 100%"}, {"frequency_cm-1": 269, "symmetry": "Eu (⊥ c)", "relative_intensity": 57, "raman_active": false, "kinetic_energy": "Ca 77%, O 23%"}, {"frequency_cm-1": 273, "symmetry": "A2u (∥ c)", "relative_intensity": 10, "raman_active": false, "kinetic_energy": "Ca 84%"}, {"frequency_cm-1": 299, "symmetry": "Eu (⊥ c)", "relative_intensity": 100, "raman_active": false, "kinetic_energy": "Ca 69%, O 31%"}, {"frequency_cm-1": 307, "symmetry": "A2u (∥ c)", "relative_intensity": 14, "raman_active": false, "kinetic_energy": "Ca 85%"}, {"frequency_cm-1": 310, "symmetry": "A2g", "relative_intensity": null, "raman_active": false, "kinetic_energy": "O 100%", "motion": "turns MoO₆ groups"}, {"frequency_cm-1": 318, "symmetry": "Eg", "relative_intensity": null, "raman_active": true, "kinetic_energy": "O 100%", "motion": "turns MoO₆ groups"}, {"frequency_cm-1": 319, "symmetry": "A2u (∥ c)", "relative_intensity": 68, "raman_active": false, "kinetic_energy": "O 82%, Ca 18%"}, {"frequency_cm-1": 336, "symmetry": "Eu (⊥ c)", "relative_intensity": 50, "raman_active": false, "kinetic_energy": "O 82%, Ca 18%", "motion": "bends MoO₆ groups"}, {"frequency_cm-1": 338, "symmetry": "Eg", "relative_intensity": null, "raman_active": true, "kinetic_energy": "O 100%"}, {"frequency_cm-1": 343, "symmetry": "B1g", "relative_intensity": null, "raman_active": true, "kinetic_energy": "O 100%"}, {"frequency_cm-1": 344, "symmetry": "Eu (⊥ c)", "relative_intensity": 49, "raman_active": false, "kinetic_energy": "O 63%, Ca 33%"}, {"frequency_cm-1": 349, "symmetry": "B1u", "relative_intensity": null, "raman_active": false, "kinetic_energy": "O 90%", "motion": "bends MoO₆ groups"}, {"frequency_cm-1": 396, "symmetry": "B2u", "relative_intensity": null, "raman_active": false, "kinetic_energy": "Ca 100%"}, {"frequency_cm-1": 399, "symmetry": "Eu (⊥ c)", "relative_intensity": 5, "raman_active": false, "kinetic_energy": "O 80%", "motion": "bends MoO₆ groups"}, {"frequency_cm-1": 401, "symmetry": "A2u (∥ c)", "relative_intensity": 0, "raman_active": false, "kinetic_energy": "O 98%", "motion": "bends MoO₆ groups"}, {"frequency_cm-1": 424, "symmetry": "A2u (∥ c)", "relative_intensity": 35, "raman_active": false, "kinetic_energy": "O 49%, Mo 30%, Ca 20%", "motion": "stretches Mo–O antisymmetrically"}, {"frequency_cm-1": 432, "symmetry": "A1g", "relative_intensity": null, "raman_active": true, "kinetic_energy": "O 100%", "motion": "stretches Mo–O antisymmetrically"}, {"frequency_cm-1": 450, "symmetry": "B2g", "relative_intensity": null, "raman_active": true, "kinetic_energy": "O 100%", "motion": "stretches Mo–O antisymmetrically"}, {"frequency_cm-1": 458, "symmetry": "Eu (⊥ c)", "relative_intensity": 55, "raman_active": false, "kinetic_energy": "O 73%, Mo 15%", "motion": "stretches Mo–O antisymmetrically"}, {"frequency_cm-1": 481, "symmetry": "Eg", "relative_intensity": null, "raman_active": true, "kinetic_energy": "O 100%"}, {"frequency_cm-1": 499, "symmetry": "B1g", "relative_intensity": null, "raman_active": true, "kinetic_energy": "O 100%", "motion": "bends MoO₆ groups"}, {"frequency_cm-1": 601, "symmetry": "A1g", "relative_intensity": null, "raman_active": true, "kinetic_energy": "O 100%", "motion": "stretches Mo–O symmetrically"}]}, "structure": {"cell": {"a": 6.682, "c": 9.524}, "sites": [["Ca", "4c", 0, 0.5, 0], ["Ca", "8f", 0.25, 0.25, 0.25], ["Mo", "2a", 0, 0, 0], ["O", "4d", 0, 0.5, 0.25], ["O", "4e", 0, 0, 0.225], ["O", "8h", 0.2166, 0.2166, 0]], "relaxed_in": "r²SCAN+U (U = 2.7 eV on Mo)", "starting_structure": "a calculated one from the Alexandria database"}, "ground_state": {"method": "r²SCAN+U", "program": "dft", "energy_above_hull_meV_per_atom": 9, "magnetic_order": "antiferromagnetic"}, "notes_on_the_results": {"notes": ["By symmetry, the optical modes are 2A1g + 2B1g + B2g + 3Eg, seen in Raman spectra alone; 6A2u + 9Eu, seen in infrared spectra alone; and A1u + A2g + 3B1u + 2B2u, seen in neither.", "The Born charges, as means over directions and each element's atoms, are 2.35 for Ca, 3.86 for Mo and −2.24 for O. A line's dipole needn't follow from the mean Born charges, since their principal values run from 1.51 to 3.17 for Ca and from −2.88 to −1.80 for O. A flat surface's strongest phonon polariton, at which the permittivity is −1, lies at 565 cm⁻¹.", "The remaining notes are on the crystal's structure and ground state.", "The crystal's structure is within 0.1 Å of space group Fm-3m.", "The crystal's relaxation began in space group Fm-3m with 15 atoms in the primitive cell, and didn't keep that symmetry."]}, "run_times": {"this_property": ["r²SCAN+U finite-difference Γ-point phonons with their ground state (30 atoms, 36 k-points, spin-polarised): 16 min on 16 vCPUs (AMD EPYC).", "r²SCAN+U single point with Berry-phase polarisation, 15 runs (30 atoms, 75 k-points, spin-polarised): 65 s to 4.0 min each on 16 vCPUs (AMD EPYC), summing to 38 min.", "HSE06 single point (30 atoms, 18 k-points, spin-polarised): 4.2 min on 16 vCPUs (AMD EPYC).", "HSE06 DFPT permittivity and Born charges with their ground state (30 atoms, 18 k-points, spin-polarised): 21 min on 32 vCPUs (AMD EPYC).", "Together these used 26 vCPU-hours."]}}